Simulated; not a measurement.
{"formula": "GaAs", "crystal": "GaAs", "space_group": "F-43m", "property": "how much a point defect lowers the lattice thermal conductivity", "of": {"defect": "Ge on Ga's site", "site": "4a (0, 0, 0)", "charge": 1, "unpaired_electrons": 0, "guest's_distance_from_that_site_in_r²SCAN_Å": 0.0, "masses_amu": {"Ge": 72.6, "Ga": 69.7}, "1e20_per_cm3_as_percent_of_the_atoms": 0.23}, "series": ["Defects on Ga's site in GaAs, at a charge of +1, as scatterers of heat", "Ge on Ga's site in GaAs, at each charge, as a scatterer of heat", "Ge on Ga's site in different crystals, at a charge of +1, as a scatterer of heat"], "method": {"programs": "VASP 6.6.1 for the forces, phono3py 4.13 for three-phonon scattering and the Boltzmann equation, FourPhonon 1.3 for four-phonon scattering, and our own scripts for the sum over the three lowest branches, isotope scattering (by Tamura's formula), relaxations, force constants and T-matrix", "steps": ["The defect's spin and starting structure were taken from a separate search of ours in VASP, among several structures. By that search's energies in r²SCAN, set against HSE06's band edges, this is its stable charge for Fermi levels from 0 to 1.35 eV above the valence-band top, in a gap of 1.36 eV.", "It was relaxed in r²SCAN in supercells of 64 and 216 sites, and from r²SCAN's structure in HSE06 and in PBEsol in 64, each at that method's own lattice constants, in a uniform background charge. Since one k-point can distort a defect in the small supercell, r²SCAN relaxed it there with 4 symmetric ones, and the force that one alone then leaves was taken out of the other two methods' relaxations. Its distances and stretching constants are given for the large supercell in r²SCAN, and for the small one in the other two.", "In each of those, force constants were calculated for the guest and its first neighbours, and for any far-moved or spin-bearing atoms and their neighbours, by moves of ±0.02 Å, with symmetry used for equivalent atoms. In r²SCAN's small supercell that was done for the nearest 17 atoms, out to about the second neighbours, and every method takes the outer ones' part from there. HSE06 and PBEsol take the change from the small supercell to the large one from r²SCAN. Further out, to about 11 Å, the change in the force constants comes from the defect's strain and the pure crystal's third-order constants.", "Each phonon's rate of scattering is the T-matrix's, which holds to all orders for one defect in an endless crystal (after Mingo and others, 2010). It's averaged over the defect's orientations, multiplied by the concentration, and added to the phonon's other rates. A rate that is given for a frequency is a weighted mean over the phonons within about 12% of it, each scaled to it as the fourth power (or within about 20% and as the square, for the pure crystal's). So near a sharp resonance it can be far from the rate at that very frequency. Mass and bonds interfere, so their separate parts don't add up to the whole. A resonance here is a frequency at which one scattering channel's phase shift rises through an odd multiple of π/2, where that channel scatters as strongly as it can. It may be sharp or very broad, and is counted only if the shift goes on by at least 0.1π before it falls back. The shifts are found with the crystal's spectrum smoothed over about 0.2% of its highest frequency, so a resonance that needs a sharper feature of that spectrum, such as a flat band's edge, isn't counted. In 200 tests on coarser grids of frequencies and wavevectors, 96% gave the same result within 3%. In the others the lowest resonance moved by up to 60%, or was found on only one grid.", "The pure crystal was relaxed in each method, at 0 K and with no thermal expansion. HSE06's was relaxed in r²SCAN with the hybrid's change in the forces and stress added, as found in a supercell of 64 atoms.", "Its harmonic force constants come from moving each atom by ±0.02 Å, in r²SCAN in a supercell of 216 atoms. HSE06's and PBEsol's are those, plus the method's own difference from r²SCAN in 64 atoms. Each supercell has one k-point, away from Γ, and a cutoff of 420 eV. The host's Ga has its d shell in the PAW core. The dipoles' long-range part has VASP's Born charges in PBEsol, and the electronic permittivity in r²SCAN from our DFT code. It's multiplied by 1.01 in HSE06 and 0.88 in PBEsol, as fitted to their distant force constants.", "Its third- and fourth-order constants were fitted to the forces in small, randomly shaken supercells, in r²SCAN and in PBEsol. HSE06 has no fit of its own. It takes r²SCAN's, with the third order multiplied by 1.03, the ratio of the two methods' cubic forces in one shaken supercell.", "The conductivity is the lattice's alone, with three-phonon, four-phonon and natural isotope scattering, and is a mean over directions unless one is named. Relaxation times were summed over a mesh of 29,791 wavevectors, except in the three lowest branches, which our own script summed over 6,000 distinct ones that crowd towards Γ. There the three- and four-phonon rates are interpolated, with the three-phonon ones near Γ calculated on meshes two and four times as fine. For longer waves than were calculated, both are taken to fall as the square of the frequency. What the full solution of the Boltzmann equation adds to the relaxation times' result was taken from a mesh of 9,261 wavevectors, and the tunnelling between branches was added."], "known_error": "This method missed our pass mark against measurements at 300 K. For 11 impurities that give few free carriers, r²SCAN's added thermal resistivity is typically off by a factor of 1.6, either way, where the mark was 1.5. The worst three are off by 2.5 to 3, and the conductivity itself typically by 22%. Of 21 pairs of their samples that differ clearly, 15 are in the right order. A twelfth impurity gave no result. It's much worse for dopants that give free carriers. For five in Si, 3C-SiC and GaN, the measured added resistivity is typically four times r²SCAN's, and can be far more, probably because the carriers' own scattering is left out. So these values aren't those of a crystal with that many free carriers. The change in the force constants is cut off beyond the nearest atoms, in every method alike. Against r²SCAN's own forces for a frozen sound wave, on ten dopants, that put the bonds' part of the scattering off by about 10% in the middle of the acoustic band, and by a typical factor of 1.5 (2.7 at worst) at the lowest frequencies tested, either way. Against published calculations of 12 defects, r²SCAN's added resistivity is within 40% for nine. For three shallow dopants it's about two to four times smaller than theirs, which we haven't explained."}, "results": {"r²SCAN": {"mean_conductivity_at_300_K_without_free_carriers_W_per_m_K": {"pure": 43.2, "1e17 per cm³": 43.2, "1e18 per cm³": 43.1, "1e19 per cm³": 42.9, "1e20 per cm³": 40.8, "1e21 per cm³": 31.4}, "defects_per_cm3_that_lower_it_by": {"a tenth": 2.1e+20, "half": "over 1e21"}, "with_1e20_defects_per_cm3": {"fall_at_300_K_percent": 5.5, "added_thermal_resistivity_at_300_K_m_K_per_kW": 1.4, "conductivity_at_300_K_with_part_of_the_scattering_W_per_m_K": {"the change of mass alone": 43.1, "the change of the bonds alone": 40.6}, "other_conductivities_W_per_m_K": {"at 200 K": {"pure": 70.5, "with_defects": 64.7}, "at 400 K": {"pure": 30.7, "with_defects": 29.5}, "at 600 K": {"pure": 19.0, "with_defects": 18.6}, "with boundaries that limit free paths to 20 nm, at 300 K": {"pure": 7.19, "with_defects": 6.86}, "with boundaries that limit free paths to 100 nm, at 300 K": {"pure": 16.6, "with_defects": 15.5}, "with boundaries that limit free paths to 1000 nm, at 300 K": {"pure": 31.2, "with_defects": 29.2}}, "below_which_half_of_the_heat_is_carried_by_relaxation_times_at_300_K": {"frequency_THz": {"pure": 1.8}, "free_path_nm": {"pure": 190}}, "mean_scattering_rates_of_phonons_at_300_K_per_ns": {"0.5 THz": {"by_the_defects": 0.001, "by_their_mass_alone": 1.9e-05, "by_their_bonds_alone": 0.001, "in_the_pure_crystal": 2.2}, "1 THz": {"by_the_defects": 0.018, "by_their_mass_alone": 0.00039, "by_their_bonds_alone": 0.019, "in_the_pure_crystal": 4.8}, "1.5 THz": {"by_the_defects": 0.16, "by_their_mass_alone": 0.0032, "by_their_bonds_alone": 0.17, "in_the_pure_crystal": 9.0}, "2 THz": {"by_the_defects": 2.2, "by_their_mass_alone": 0.027, "by_their_bonds_alone": 2.4, "in_the_pure_crystal": 30}, "3 THz": {"by_the_defects": 5.5, "by_their_mass_alone": 0.073, "by_their_bonds_alone": 6.3, "in_the_pure_crystal": 49}, "4 THz": {"by_the_defects": 0.87, "by_their_mass_alone": 0.012, "by_their_bonds_alone": 0.73, "in_the_pure_crystal": 85}}}, "lowest_resonance": "none up to 4.7 THz, below which over 90% of the pure crystal's heat is carried", "the_guest's_neighbours": [{"to": "4 As", "distance_Å": 2.46, "stretching_constant_eV_per_Å2": 6.2}], "Ga's_neighbours_in_the_pure_crystal": [{"to": "4 As", "distance_Å": 2.46, "stretching_constant_eV_per_Å2": 5.9}], "principal_stiffnesses_against_moving_that_atom_alone_eV_per_Å2": {"Ge": [11.4, 11.4, 11.4], "Ga in the pure crystal": [9.6, 9.6, 9.6]}}, "HSE06": {"mean_conductivity_at_300_K_without_free_carriers_W_per_m_K": {"pure": 46.9, "1e17 per cm³": 46.9, "1e18 per cm³": 46.9, "1e19 per cm³": 46.6, "1e20 per cm³": 44.3, "1e21 per cm³": 34.0}, "defects_per_cm3_that_lower_it_by": {"a tenth": 2e+20, "half": "over 1e21"}, "with_1e20_defects_per_cm3": {"fall_at_300_K_percent": 5.6, "added_thermal_resistivity_at_300_K_m_K_per_kW": 1.3, "conductivity_at_300_K_with_part_of_the_scattering_W_per_m_K": {"the change of mass alone": 46.9, "the change of the bonds alone": 44.1}, "other_conductivities_W_per_m_K": {"at 200 K": {"pure": 76.5, "with_defects": 70.2}, "at 400 K": {"pure": 33.4, "with_defects": 32.1}, "at 600 K": {"pure": 20.8, "with_defects": 20.3}, "with boundaries that limit free paths to 20 nm, at 300 K": {"pure": 7.42, "with_defects": 7.07}, "with boundaries that limit free paths to 100 nm, at 300 K": {"pure": 17.3, "with_defects": 16.2}, "with boundaries that limit free paths to 1000 nm, at 300 K": {"pure": 33.3, "with_defects": 31.1}}, "below_which_half_of_the_heat_is_carried_by_relaxation_times_at_300_K": {"frequency_THz": {"pure": 1.8}, "free_path_nm": {"pure": 220}}, "mean_scattering_rates_of_phonons_at_300_K_per_ns": {"0.5 THz": {"by_the_defects": 0.00094, "by_their_mass_alone": 1.8e-05, "by_their_bonds_alone": 0.00093, "in_the_pure_crystal": 1.9}, "1 THz": {"by_the_defects": 0.017, "by_their_mass_alone": 0.00036, "by_their_bonds_alone": 0.017, "in_the_pure_crystal": 4.4}, "1.5 THz": {"by_the_defects": 0.14, "by_their_mass_alone": 0.0029, "by_their_bonds_alone": 0.15, "in_the_pure_crystal": 7.9}, "2 THz": {"by_the_defects": 1.9, "by_their_mass_alone": 0.024, "by_their_bonds_alone": 2.1, "in_the_pure_crystal": 27}, "3 THz": {"by_the_defects": 5.7, "by_their_mass_alone": 0.076, "by_their_bonds_alone": 6.6, "in_the_pure_crystal": 50}, "4 THz": {"by_the_defects": 0.82, "by_their_mass_alone": 0.011, "by_their_bonds_alone": 0.69, "in_the_pure_crystal": 70}}}, "lowest_resonance": "none up to 4.8 THz, below which over 90% of the pure crystal's heat is carried", "the_guest's_neighbours": [{"to": "4 As", "distance_Å": 2.46, "stretching_constant_eV_per_Å2": 6.6}], "Ga's_neighbours_in_the_pure_crystal": [{"to": "4 As", "distance_Å": 2.45, "stretching_constant_eV_per_Å2": 6.1}], "principal_stiffnesses_against_moving_that_atom_alone_eV_per_Å2": {"Ge": [12.0, 12.0, 12.0], "Ga in the pure crystal": [10.0, 10.0, 10.0]}}, "PBEsol": {"mean_conductivity_at_300_K_without_free_carriers_W_per_m_K": {"pure": 36.9, "1e17 per cm³": 36.9, "1e18 per cm³": 36.9, "1e19 per cm³": 36.7, "1e20 per cm³": 35.2, "1e21 per cm³": 27.7}, "defects_per_cm3_that_lower_it_by": {"a tenth": 2.4e+20, "half": "over 1e21"}, "with_1e20_defects_per_cm3": {"fall_at_300_K_percent": 4.8, "added_thermal_resistivity_at_300_K_m_K_per_kW": 1.4, "conductivity_at_300_K_with_part_of_the_scattering_W_per_m_K": {"the change of mass alone": 36.9, "the change of the bonds alone": 35.1}, "other_conductivities_W_per_m_K": {"at 200 K": {"pure": 61.0, "with_defects": 56.5}, "at 400 K": {"pure": 26.2, "with_defects": 25.3}, "at 600 K": {"pure": 16.1, "with_defects": 15.8}, "with boundaries that limit free paths to 20 nm, at 300 K": {"pure": 6.14, "with_defects": 5.89}, "with boundaries that limit free paths to 100 nm, at 300 K": {"pure": 13.6, "with_defects": 12.8}, "with boundaries that limit free paths to 1000 nm, at 300 K": {"pure": 25.8, "with_defects": 24.4}}, "below_which_half_of_the_heat_is_carried_by_relaxation_times_at_300_K": {"frequency_THz": {"pure": 1.6}, "free_path_nm": {"pure": 250}}, "mean_scattering_rates_of_phonons_at_300_K_per_ns": {"0.5 THz": {"by_the_defects": 0.0013, "by_their_mass_alone": 2.4e-05, "by_their_bonds_alone": 0.0013, "in_the_pure_crystal": 1.9}, "1 THz": {"by_the_defects": 0.023, "by_their_mass_alone": 0.00051, "by_their_bonds_alone": 0.024, "in_the_pure_crystal": 5.0}, "1.5 THz": {"by_the_defects": 0.39, "by_their_mass_alone": 0.0052, "by_their_bonds_alone": 0.41, "in_the_pure_crystal": 11}, "2 THz": {"by_the_defects": 5.4, "by_their_mass_alone": 0.046, "by_their_bonds_alone": 5.7, "in_the_pure_crystal": 44}, "3 THz": {"by_the_defects": 10, "by_their_mass_alone": 0.077, "by_their_bonds_alone": 12, "in_the_pure_crystal": 70}, "4 THz": {"by_the_defects": 0.98, "by_their_mass_alone": 0.014, "by_their_bonds_alone": 0.81, "in_the_pure_crystal": 130}}}, "lowest_resonance": "none up to 4.3 THz, below which over 90% of the pure crystal's heat is carried", "the_guest's_neighbours": [{"to": "4 As", "distance_Å": 2.47, "stretching_constant_eV_per_Å2": 6.1}], "Ga's_neighbours_in_the_pure_crystal": [{"to": "4 As", "distance_Å": 2.46, "stretching_constant_eV_per_Å2": 5.9}], "principal_stiffnesses_against_moving_that_atom_alone_eV_per_Å2": {"Ge": [10.8, 10.8, 10.8], "Ga in the pure crystal": [9.3, 9.3, 9.3]}}}, "agreement": "At 300 K, 1e20 of these defects per cm³ lower the mean conductivity by 5.5% in r²SCAN, 5.6% in HSE06 and 4.8% in PBEsol. So the methods agree closely on the added resistivity, whose largest value is 1.07 times the smallest. Beside that of the Ga that it replaces, the guest's mean stiffness is 19% higher in r²SCAN, 20% higher in HSE06 and 16% higher in PBEsol. In every method the change of the bonds alone scatters more than that of mass. None of them has a resonance in the range that was searched.", "structure": {"host": {"cell_in_Å": {"r²SCAN": {"a": 5.672}, "HSE06": {"a": 5.667}, "PBEsol": {"a": 5.683}}, "sites_in_r²SCAN": [["Ga", "4a", 0.0, 0.0, 0.0], ["As", "4c", 0.25, 0.25, 0.25]], "starting_structure": "a measured one from the Crystallography Open Database"}, "the_guest's_place_in_r²SCAN_as_fractions_of_the_cell": [0.0, 0.0, 0.0], "nearby_atoms_in_r²SCAN_in_Å_from_the_guest_with_x_along_a_and_y_in_the_plane_of_a_and_b": [["Ge", 0.0, 0.0, 0.0], ["As", 1.42, 1.42, 1.42], ["As", -1.42, -1.42, 1.42], ["As", -1.42, 1.42, -1.42], ["As", 1.42, -1.42, -1.42], ["Ga", 2.85, 2.85, -0.03], ["Ga", -2.85, -2.85, -0.03], ["Ga", -2.84, -0.03, -2.85], ["Ga", 0.03, 2.85, -2.85], ["Ga", 2.85, -0.03, 2.85], ["Ga", 0.03, -2.85, 2.85], ["Ga", 2.85, -2.85, 0.03], ["Ga", -0.03, -2.85, -2.85], ["Ga", 2.85, 0.03, -2.85], ["Ga", -2.84, 2.85, 0.03], ["Ga", -2.85, 0.03, 2.85], ["Ga", -0.03, 2.85, 2.85]]}, "notes": {"on all the methods": ["These values are for this defect alone, spread at random, with no clusters or precipitates. The higher concentrations may be far more than the crystal can dissolve.", "A charged defect comes with free carriers or with other defects that balance its charge, and their own scattering is left out, as is any heat that carriers conduct. For a shallow dopant, the free carriers can scatter more than the dopant does.", "The charge's pull on the ions is included only within the supercell. In 16 tests in r²SCAN, carrying it on to 11 Å by Coulomb's law typically raised the added resistivity by about 10% (from −4 to +21%), so it's probably a little low here, unless other charges screen that pull. The rates at the lowest frequencies typically rose by half, and at most nearly threefold, while some others fell. In 56 more tests it moved the lowest resonance by over 10% in about a tenth, and at most by a factor of two.", "Spin–orbit coupling is left out.", "In r²SCAN, the added resistivity at 1e20 per cm³ changes by 0.82% without the finest mesh of wavevectors, by relaxation times, and by 13% if the second neighbours' own force constants come from the strain alone.", "The pure crystal's own force constants and scattering rates were calculated once beforehand, in 113 core-hours, which the runs below leave out.", "VASP prints its BRMIX warning once in a charged cell's first, rough run, since that starts from neutral atoms' density. That one is harmless."]}, "run_times": ["r²SCAN relaxation in VASP, 2 runs (64 to 216 atoms): 377 to 559 s each on 32 vCPUs (Intel Xeon).", "r²SCAN relaxation in VASP (64 atoms): 79 s on 16 vCPUs (AMD EPYC).", "r²SCAN force constants in VASP (64 atoms): 755 s on 16 vCPUs (AMD EPYC).", "the change in the force constants, and the supercell's stability, 4 runs: 2 s each on 4 vCPUs (AMD EPYC, Intel Xeon).", "r²SCAN force constants in VASP, 2 runs (216 atoms): 1,207 to 1,785 s each on 32 vCPUs (AMD EPYC, Intel Xeon).", "the T-matrix, and the Boltzmann equation in phono3py, 3 runs: 439 to 592 s each on 16 vCPUs (AMD EPYC, Intel Xeon).", "the scattering's phase shifts, for any resonances, 3 runs: 75 to 108 s each on 16 vCPUs (AMD EPYC, Intel Xeon).", "HSE06 relaxation in VASP (64 atoms): 357 s on 16 vCPUs (AMD EPYC).", "HSE06 force constants in VASP (64 atoms): 1,048 s on 16 vCPUs (Intel Xeon).", "PBEsol relaxation in VASP (64 atoms): 41 s on 16 vCPUs (Intel Xeon).", "PBEsol force constants in VASP (64 atoms): 137 s on 16 vCPUs (AMD EPYC)."]}